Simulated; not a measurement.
{"formula": "Cd2ZnAsI3", "space_group": "Pm", "property": "relaxed structure and formation energy", "method": {"name": "r²SCAN+rVV10", "program": "our DFT code"}, "notes": ["A learned potential took the relaxation's first steps, and DFT finished it. No distortion of lower symmetry was looked for, except any that an order of spins or orbitals brings, so the crystal may be unstable against one.", "The values with spin–orbit coupling rest on a further run, with no atom moved. All the others leave it out. In our tests on six compounds, our DFT code and VASP differed by 0.01 eV per atom on average in the coupling's effect on the formation energy.", "The hull is built from a list of measured and predicted phases of these elements, in the same method. Most of those were relaxed by a learned potential and then loosely by DFT, which in a few left the potential's cell as it was.", "A label such as Cd1 counts that element's sites, in the structure's order.", "Our list of phases has no other structure of this formula, so none was compared.", "The gap in r²SCAN+rVV10 is typically 20 to 30% too narrow, by our tests."], "structure": {"cell": {"a": 7.144, "b": 4.454, "c": 7.758, "beta": 90.48}, "sites": [["Cd", "1a", 0, 0, 0], ["Cd", "1b", 0.0303, 0.5, 0.5796], ["Zn", "1a", 0.4702, 0, 0.7451], ["As", "1a", 0.1421, 0, 0.7009], ["I", "1a", 0.6106, 0, 0.0574], ["I", "1b", 0.1325, 0.5, 0.2112], ["I", "1b", 0.6151, 0.5, 0.5709]], "relaxed_in": "r²SCAN+rVV10", "before_relaxation": {"source": "a calculated one, made by putting other elements into a structure from the Materials Project or the Crystallography Open Database and relaxing it with the learned potential PET-OMat", "space_group": "Pm", "cell": {"a": 7.316, "b": 4.574, "c": 7.988, "beta": 90.41}, "sites": [["Cd", "1a", 0, 0, 0], ["Cd", "1b", 0.0347, 0.5, 0.5841], ["Zn", "1a", 0.4684, 0, 0.7474], ["As", "1a", 0.1416, 0, 0.704], ["I", "1a", 0.6128, 0, 0.0517], ["I", "1b", 0.1189, 0.5, 0.2132], ["I", "1b", 0.6184, 0.5, 0.582]]}}, "values": {"formation_energy_eV_per_atom": -0.491, "energy_above_hull_meV_per_atom": 33, "cohesive_energy_eV_per_atom": 2.17, "band_gap_eV": 1.43, "gap_is_direct": true, "least_direct_gap_eV": 1.43, "density_g_per_cm3": 5.02, "volume_Å3_per_atom": 35.26, "magnetic_order": "none", "formation_energy_with_spin_orbit_eV_per_atom": -0.481, "band_gap_with_spin_orbit_eV": 1.39, "least_direct_gap_with_spin_orbit_eV": 1.39, "dimensions_of_bonding": 3, "is_polar": true, "nearest_neighbours_Å": {"Zn–As": 2.37, "Cd–As": 2.54, "Zn–I": 2.61, "Cd–I": 2.82}, "neighbours": {"Cd1": "1 As at 2.54 Å and 3 I (1 at 2.82 and 2 at 2.92 Å) [CdAsI₃ tetrahedron, angles 99 to 123°]", "Cd2": "2 As at 2.54 Å (122° apart) and 2 I at 2.96 and 2.97 Å [CdAs₂I₂ tetrahedron, angles 103 to 122°]", "Zn": "1 As at 2.37 Å and 3 I (1 at 2.61 and 2 at 2.81 Å) [ZnAsI₃ tetrahedron, angles 105 to 120°]", "As": "1 Zn at 2.37 Å and 3 Cd at 2.54 Å", "I1": "1 Zn at 2.61 Å and 1 Cd at 2.82 Å (Zn–I–Cd 103°)", "I2": "3 Cd (2 at 2.92 and 1 at 2.96 Å)", "I3": "2 Zn at 2.81 Å and 1 Cd at 2.97 Å"}, "shortest_distances_of_other_pairs_Å": {"Cd–Zn": 3.91, "Cd–Cd": 3.96}, "lowest_mixture_of_other_formulas": [{"formula": "CdI2", "space_group": "P6_3mc", "share_of_atoms": 0.536, "formation_energy_eV_per_atom": -0.71, "structure_is_from": "the Materials Project"}, {"formula": "Zn3As2", "space_group": "I4_1/acd", "share_of_atoms": 0.238, "formation_energy_eV_per_atom": -0.199, "structure_is_from": "the Materials Project"}, {"formula": "Cd4As2I3", "space_group": "Pa-3", "share_of_atoms": 0.214, "formation_energy_eV_per_atom": -0.448, "structure_is_from": "the Materials Project"}, {"formula": "Cd", "share_of_atoms": 0.012}], "energy_above_that_mixture_meV_per_atom": 33}, "repeats": [{"of": "relaxation and ground state", "report": ["VASP relaxed Cd₂ZnAsI₃ again in r²SCAN+rVV10, from our DFT code's structure but with its own starting spins, with VASP's own PAW files and energies of the elements. Our DFT code's values are in brackets.", "It has space group Pm, with a = 7.152 Å (7.144 Å), b = 4.455 Å (4.454 Å), c = 7.764 Å (7.758 Å), β = 90.44° (90.48°), and no atom shifted by more than 0.007 Å within the cell.", "Formation energy: −0.491 eV per atom (−0.491).", "Volume: 35.34 Å³ per atom (35.26).", "Gap: 1.41 eV (1.43)."], "run_times": {"this_calculation": ["The learned potential PET-OMat, finite-difference Hessian to precondition DFT's relaxation, 2 runs (7 atoms): 10 to 11 s each on 4 vCPUs (AMD EPYC)."]}}], "notes_on_the_results": {"notes": ["Through its 1 As and 3 I, Cd1 shares corners with 6 Cd (Cd–As/I–Cd 99 to 117°) and 2 Zn. Through its 2 As and 2 I, Cd2 shares corners with 6 Cd (Cd–As/I–Cd 102 to 122°) and 4 Zn. Through its 1 As and 3 I, Zn shares corners with 6 Cd and 2 Zn (Zn–I–Zn 105°).", "The formation energy is relative to hcp Cd, hcp Zn, grey As and solid I₂.", "No moments survive from a start with parallel spins.", "The band gap is direct, at Γ."], "on_the_method": {"known_error": "On compounds with a large volume per atom in our tests, it missed measured formation enthalpies by 0.06 eV per atom and volumes by 1.7% on average. Its competing phases and elements may have used any of our builds. Put on one zero, their energies agreed within 0.13 meV per atom in nine of ten, but about one magnetic run in fifty ended in another state."}}, "run_times": {"relaxation_and_ground_state": ["The learned potential PET-MAD, first guess at the structure, which DFT may not use (7 atoms): 13 s on 4 vCPUs (AMD EPYC).", "Our DFT code, r²SCAN+rVV10 single point, 2 runs (7 atoms): 10 s (24 k-points) and 46 s (48 k-points, spin-polarised) on 4 vCPUs (Intel Xeon).", "Our DFT code, r²SCAN+rVV10 relaxation (7 atoms, 48 k-points, 8 steps): 49 s on 4 vCPUs (Intel Xeon).", "Our DFT code, r²SCAN+rVV10 relaxation (7 atoms, 168 k-points, 2 steps): 16 s on 16 vCPUs (Intel Xeon).", "Our DFT code, r²SCAN+rVV10 single point with band energies (7 atoms, 48 k-points, bands at 94 k-points): 17 s on 16 vCPUs (Intel Xeon).", "Our DFT code, r²SCAN+rVV10 single point with band energies (7 atoms, 48 k-points, bands at 11 k-points): 17 s on 4 vCPUs (Intel Xeon).", "Our DFT code, r²SCAN+rVV10+SOC single point with band energies (7 atoms, 24 k-points, bands at 12 k-points): 12 s on 16 vCPUs (Intel Xeon).", "Together these used 21 vCPU-minutes."]}}